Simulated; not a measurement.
{"formula": "InSeCl", "space_group": "P2_1/c", "property": "band gap", "method": {"name": "HSE06, without phonons or spin–orbit coupling, but for the values that name the coupling", "program": "dft", "known_error": "In our tests on 150 semiconductors to which it gave 1 to 4 eV, HSE06 missed the measured gap by 0.3 eV on average, and was up to about 1 eV too narrow in ionic ones."}, "caution": "The crystal's structure or ground state is in some doubt; see the notes after the results.", "values": {"band_gap_eV": 2.9, "gap_type": "direct", "valence_top_at": "Γ", "conduction_bottom_at": "Γ", "least_direct_gap_eV": 2.9, "band_gap_with_spin_orbit_eV": 2.85}, "structure": {"cell": {"a": 6.665, "b": 7.503, "c": 6.893, "beta": 112.88}, "sites": [["In", "4e", -0.0278, 0.1257, 0.2659], ["Se", "4e", 0.2496, 0.6199, 0.9823], ["Cl", "4e", 0.2456, 0.1232, 0.0096]], "relaxed_in": "r²SCAN+rVV10", "starting_structure": "a calculated one, made by putting other elements into a structure from the Materials Project or the Crystallography Open Database and relaxing it with the learned potential PET-OMat"}, "ground_state": {"method": "r²SCAN+rVV10", "program": "dft", "energy_above_hull_meV_per_atom": 0, "band_gap_eV": 2.4, "magnetic_order": "none"}, "notes_on_the_results": {"notes": ["The gap with spin–orbit coupling is HSE06's, less the 0.05 eV that the coupling takes from the gap in r²SCAN on this structure.", "The remaining notes are on the crystal's structure and ground state.", "The crystal's relaxation moved far from the starting structure."]}, "run_times": {"this_property": ["HSE06 single point with band energies (12 atoms, 36 k-points, bands at 9 k-points): 12 s on 16 vCPUs (AMD EPYC).", "r²SCAN single point, 2 runs (12 atoms): 15 s (36 k-points) and 26 s (120 k-points) on 4 vCPUs (Intel Xeon).", "r²SCAN single point with band energies (12 atoms, 36 k-points, bands at 99 k-points): 9 s on 16 vCPUs (AMD EPYC).", "r²SCAN single point with band energies, 2 runs (12 atoms, 36 k-points): 13 s (bands at 11 k-points) and 20 s (bands at 46 k-points) on 4 vCPUs (Intel Xeon).", "r²SCAN+SOC single point with band energies (12 atoms, 36 k-points, with a search for the band edges over many further k-points): 8 s on 16 vCPUs (AMD EPYC).", "Together these used 13 vCPU-minutes.", "Of these, the runs added for a study of the band edges with spin–orbit coupling (methods run: r²SCAN, r²SCAN+SOC) used 9.5 vCPU-minutes.", "A calculation may also rest on runs that weren't added for it."]}}